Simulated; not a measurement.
{"formula": "Y2FeRh4B4", "space_group": "Fmmm", "property": "Bader charges", "method": {"name": "r²SCAN, with Bader's analysis of the density", "program": "our DFT code", "known_error": "In our tests on over 100 crystals, our DFT code's and VASP's mean charges of an element differed by 0.01 e in the median, and by about 0.3 e at most, in perchlorates, where our DFT code's match a calculation with all the electrons."}, "notes": ["Sites are numbered by element in the order of the structure's list, and are given only where an element's atoms differ by 0.05 e or more.", "A Bader charge is not an oxidation state: in a salt it's usually smaller, and in an alloy it also counts how the atoms share the space.", "Our own script averages the atoms' charges, and gives any maximum of the density on a bond between two like atoms of a non-metal or metalloid to those atoms.", "Electrons between the atoms, as in an electride, count as an atom's unless the density has a maximum there.", "The remaining notes are on the crystal's structure and ground state.", "r²SCAN puts the magnetic metals Cr, Fe and Co too low in energy beside many of their compounds, so one that has been made can seem unstable, most of all where that element is among its competing phases."], "values": {"mean_charges_e": {"Y": 1.77, "Fe": -0.14, "Rh": -0.59, "B": -0.26}, "charges_of_unlike_sites_e": {"Rh1": -0.51, "Rh2": -0.67}, "mean_basin_volumes_Å3": {"Y": 14.1, "Fe": 12.3, "Rh": 16.4, "B": 9.1}}, "structure": {"cell": {"a": 5.388, "b": 9.376, "c": 11.258}, "sites": [["Y", "8i", 0, 0, 0.3607], ["Fe", "4a", 0, 0, 0], ["Rh", "8e", 0.25, 0.25, 0], ["Rh", "8f", 0.25, 0.25, 0.25], ["B", "16m", 0, 0.1476, 0.1295]], "relaxed_in": "r²SCAN", "starting_structure": "a calculated one from the Open Quantum Materials Database"}, "ground_state": {"method": "r²SCAN", "program": "our DFT code", "energy_above_hull_meV_per_atom": 37, "magnetic_order": "none"}, "run_times": {"this_property": ["Our DFT code, r²SCAN single point with Bader charges (11 atoms, 9×9×9 k-mesh): 12 s on 16 vCPUs (AMD EPYC)."]}}